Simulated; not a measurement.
{"formula": "Ti3Ru", "space_group": "Immm", "property": "Mössbauer parameters", "of": {"nucleus": "99Ru"}, "method": {"name": "r²SCAN", "program": "dft", "known_error": "In our tests its isomer shifts missed 11 measured ones by 0.06 mm/s on average, of a range of 1.9."}, "notes": ["The parameters are for atoms at rest. Velocities are for the γ ray of 89.4 keV. The coupling is eQVzz, for the excited level's tabulated quadrupole moment Q of +231 mb (Stone, IAEA, INDC(NDS)-0833, 2021).", "The isomer shift is against Ru metal, from the density at the nucleus by a straight line that is fitted to the measured shifts of 11 sites. Four of those are complex ions, which we calculated in salts of our own choice. We haven't compared this nucleus's calculated couplings with measured ones."], "values": {"sites": {"Ru": {"isomer_shift_mm_per_s": 0.15, "quadrupole_coupling_mm_per_s": 0.36, "Vzz_1e21_V_per_m2": 4.63, "asymmetry": 0.76, "Vzz_axis": "along c"}}}, "structure": {"cell": {"a": 3.1, "b": 4.484, "c": 9.02}, "sites": [["Ti", "2a", 0, 0, 0], ["Ti", "4j", 0.5, 0, 0.272], ["Ru", "2c", 0.5, 0.5, 0]], "relaxed_in": "r²SCAN", "starting_structure": "a calculated one from the Alexandria database"}, "ground_state": {"method": "r²SCAN", "program": "dft", "energy_above_hull_meV_per_atom": 3, "magnetic_order": "none"}, "notes_on_the_results": {"notes": ["By Löwdin's projections, Ru's d orbitals hold 7.46 electrons, and dxy + dx²−y² − (dxz + dyz)/2 − dz² is −0.02, with z along the axis of Vzz. These counts move charge from anions to cations, so they compare only between sites with like neighbours, and to about 0.03 electron. A positive imbalance makes Vzz more positive, but uneven p orbitals, which aren't counted, often outweigh it."]}, "run_times": {"this_property": ["r²SCAN single point with electric field gradients, 2 runs (4 atoms): 9 s (6,561 k-points) and 32 s (16,464 k-points) on 16 vCPUs.", "r²SCAN single point (4 atoms, 3,456 k-points): 20 s on 4 vCPUs (AMD EPYC).", "Together these used 12 vCPU-minutes."]}}